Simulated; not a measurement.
{"material": "amorphous Sb₁₆Te₅₇S₂₇", "family": "selector and phase-change alloys", "design": {"base": "Te", "second": "S", "second_percent": 27, "third": "Sb", "third_percent": 16, "fourth": null, "fourth_percent": 0}, "nominal_atomic_percent": {"S": 27.0, "Sb": 16.0, "Te": 57.0}, "method": "One cell of this glass, which learned potentials quenched from the melt and DFT then relaxed. One cell's values scatter about the glass's. The melts were cooled under a load, which was chosen to bring six trial glasses near their measured densities. So fast a quench leaves more disorder than a real glass has, and the composition may really crystallise or unmix. VASP then calculated the cells in r²SCAN+rVV10 at one k-point, without spin. A cell counts as relaxed if no force is over 0.15 eV/Å. A learned potential proposes how the ions follow a strain or a field, and directions in which it slides are pinned. That can leave one cell's modulus a fifth too high. The moduli are Voigt's averages, an upper bound. Neighbours are counted within 0.4 Å of the sum of their covalent radii but not across four-membered rings, and their means are over the atoms. The mean bond length averages each kind of bond's median. The formation energy is from the elements' crystals and molecules, whose runs had their own cutoff and k-meshes, with no correction. The electrons' responses are plain r²SCAN's. The spectrum is of independent electrons on a finer mesh, with the empty bands raised by HSE06's shift. Tauc's line is fitted where α is 100,000 to 400,000 per cm. The index is at 1550 nm, from that spectrum alone. The index leaves out the defects' absorption, below the Tauc gap or under 0.25 eV in r²SCAN. A nearly gapless cell's index can be a fifth from the others'.", "check_against_measurements": {"summary": "Against measurements on chalcogenide films and glasses, this method's mean error, and its root-mean-square error in a change, were: density 3% low and 4% (32 cases, and 1 with no value); Young's modulus 14% low and 20% (32 cases); index 7% high and 11% (18 cases); dielectric constant κ 4% high and 24% (8 cases, and 2 with no value); Tauc gap 22% low and 29% (27 cases). Over amorphous materials of all sorts, they were 1% high and 2% for 50 bond lengths, and 1% high and 13% for 53 coordination numbers. Between like materials the Tauc gap did no better than predicting no change. There were too few cases to judge dielectric constant κ. No formation energy or thermal conductivity was compared.", "properties": {"density": {"bar": "met", "least_change_taken_as_resolved": "10%"}, "Young's modulus": {"bar": "missed, with an error in a change of 20%, against a bar of 13% and 44% for predicting no change", "least_change_taken_as_resolved": "22%"}, "refractive index": {"bar": "missed, with an error in a change of 11%, against a bar of 3.5% and 22% for predicting no change", "least_change_taken_as_resolved": "13%"}, "mean bond length": {"bar": "missed, with an error in a change of 2.7% among films, against a bar of 2% and 22% for predicting no change", "least_change_taken_as_resolved": "4%"}, "mean coordination number": {"bar": "missed, with an error in a change of 13% (15% among films), against a bar of 10% and 69% for predicting no change", "least_change_taken_as_resolved": "17%"}}, "failed": {"Tauc gap, between like materials": "an error in a change of 29%, against a bar of 9% and 24% for predicting no change"}}, "atoms_in_the_cell": {"S": 27, "Sb": 16, "Te": 57}, "density_g_per_cm3": 5.145, "youngs_modulus_gpa": 20.874, "mean_coordination": 2.32, "mean_bond_length_angstrom": 2.679, "formation_energy_ev_per_atom": 0.017, "bulk_modulus_gpa": 15.382, "shear_modulus_gpa": 8.193, "failures": [], "structure_from_the_learned_potential": {"cubic_cell_side_angstrom": 14.669, "positions_angstrom": {"S": [[9.533, 9.874, 10.259], [3.746, 6.012, 8.44], [4.642, 0.753, 0.063], [12.461, 14.305, 12.091], [2.207, 10.81, 4.852], [4.244, 8.952, 6.946], [11.687, 8.244, 5.2], [12.138, 12.295, 8.982], [12.828, 10.452, 11.87], [12.512, 11.351, 2.686], [4.283, 3.7, 1.954], [13.744, 3.912, 14.044], [1.101, 2.493, 1.887], [6.975, 2.391, 4.294], [6.268, 12.674, 12.671], [5.432, 3.661, 10.664], [12.189, 2.376, 2.152], [7.32, 13.573, 4.456], [2.742, 3.642, 13.26], [10.156, 6.496, 9.102], [0.665, 7.756, 6.077], [8.212, 7.566, 12.079], [7.656, 3.292, 0.927], [12.792, 8.723, 8.726], [2.996, 12.823, 12.517], [13.641, 11.034, 6.062], [7.059, 4.463, 7.478]], "Sb": [[3.044, 4.259, 10.906], [14.118, 1.619, 0.284], [10.507, 7.793, 11.21], [10.932, 11.887, 11.173], [4.364, 10.925, 13.258], [7.333, 0.628, 2.595], [13.879, 9.122, 4.504], [4.648, 10.421, 4.966], [5.152, 3.171, 14.353], [1.812, 9.705, 7.027], [13.917, 2.765, 3.776], [4.769, 14.614, 12.333], [13.991, 10.651, 9.671], [6.55, 4.323, 2.823], [11.54, 9.989, 7.004], [6.087, 5.667, 9.381]], "Te": [[1.892, 0.224, 5.558], [7.119, 11.912, 9.632], [8.452, 1.075, 9.815], [3.848, 12.373, 1.981], [7.705, 1.534, 12.612], [8.122, 9.021, 4.261], [7.031, 11.8, 2.133], [8.631, 1.292, 6.898], [1.562, 9.847, 13.382], [5.1, 9.459, 10.924], [14.581, 13.755, 3.805], [5.107, 8.207, 3.132], [4.364, 0.362, 2.863], [0.188, 3.847, 7.748], [9.88, 5.3, 3.73], [9.187, 3.936, 9.639], [11.089, 7.872, 0.861], [7.574, 11.087, 7.006], [12.661, 0.49, 9.603], [0.711, 5.064, 0.784], [3.46, 12.279, 8.583], [7.66, 6.534, 6.022], [5.041, 13.982, 5.384], [2.508, 7.529, 2.35], [11.234, 5.061, 1.308], [13.14, 5.598, 6.478], [10.942, 3.826, 11.786], [14.162, 7.437, 14.183], [12.803, 0.74, 6.62], [8.137, 5.609, 13.563], [2.178, 1.77, 9.728], [11.304, 3.634, 5.527], [0.057, 13.367, 12.337], [3.986, 7.156, 12.132], [14.37, 6.529, 11.581], [1.616, 10.041, 1.514], [5.634, 14.214, 9.104], [7.38, 10.001, 0.037], [10.525, 14.542, 2.854], [14.32, 5.593, 3.427], [3.866, 2.18, 7.443], [12.952, 11.194, 0.289], [1.174, 13.561, 7.913], [10.428, 14.016, 6.401], [8.408, 7.734, 1.8], [5.59, 6.522, 14.3], [8.701, 13.848, 13.722], [1.405, 1.138, 12.71], [10.086, 11.755, 2.977], [1.458, 8.357, 10.518], [2.46, 3.793, 5.625], [13.313, 3.103, 10.443], [10.229, 10.804, 14.22], [8.643, 8.364, 7.997], [11.065, 0.162, 0.085], [3.864, 6.231, 6.046], [1.182, 13.357, 1.393]]}}, "structure_relaxed_by_dft": {"cubic_cell_side_angstrom": 14.821, "positions_angstrom": {"S": [[9.752, 9.937, 10.338], [3.783, 6.082, 8.418], [4.84, 0.733, 14.672], [12.744, 14.376, 12.398], [2.23, 10.976, 5.0], [4.33, 9.02, 6.96], [11.883, 8.337, 5.382], [12.326, 12.381, 9.169], [13.083, 10.426, 12.085], [12.358, 11.684, 2.591], [4.353, 3.707, 1.775], [13.861, 4.131, 14.341], [1.043, 2.627, 2.017], [6.922, 2.439, 4.27], [6.539, 12.843, 12.547], [5.531, 3.766, 10.751], [12.196, 2.463, 2.271], [7.194, 13.811, 4.414], [2.86, 3.822, 13.396], [10.323, 6.607, 8.947], [0.669, 7.855, 6.229], [8.452, 7.504, 12.062], [7.726, 3.22, 0.911], [12.997, 8.736, 8.867], [3.24, 13.066, 12.395], [13.777, 11.163, 6.238], [7.166, 4.536, 7.585]], "Sb": [[3.138, 4.318, 11.009], [14.357, 1.814, 0.231], [10.747, 7.788, 11.129], [11.2, 11.838, 11.282], [4.324, 11.209, 13.582], [7.151, 0.713, 2.503], [14.071, 9.231, 4.707], [4.687, 10.509, 5.027], [5.29, 3.202, 14.344], [1.943, 9.77, 7.127], [14.093, 2.79, 3.831], [5.055, 14.787, 12.323], [14.298, 10.531, 9.91], [6.575, 4.333, 2.746], [11.717, 10.069, 7.194], [6.127, 5.773, 9.409]], "Te": [[1.74, 0.197, 5.764], [7.514, 12.086, 9.37], [8.795, 1.246, 10.019], [3.378, 12.657, 2.011], [8.11, 1.54, 12.803], [8.07, 8.926, 4.104], [6.868, 12.011, 2.185], [8.586, 1.19, 7.019], [1.742, 9.955, 13.588], [5.248, 9.66, 11.351], [14.489, 14.092, 4.037], [5.024, 8.409, 2.981], [4.153, 0.481, 2.867], [0.147, 3.812, 8.003], [9.926, 5.229, 3.901], [9.373, 4.158, 9.679], [11.254, 7.768, 0.787], [7.799, 11.131, 6.767], [12.786, 0.329, 9.779], [0.697, 5.433, 0.892], [3.948, 12.524, 8.577], [7.689, 6.68, 6.025], [4.889, 14.089, 5.26], [2.315, 7.794, 2.554], [11.356, 4.738, 1.475], [13.199, 5.485, 6.604], [11.238, 4.095, 11.765], [14.206, 7.578, 14.391], [12.788, 0.587, 6.884], [8.356, 5.585, 13.569], [2.306, 1.78, 9.88], [11.247, 3.59, 5.723], [0.22, 13.617, 12.657], [4.221, 7.269, 12.282], [14.523, 6.494, 11.797], [1.385, 10.21, 1.484], [6.177, 14.474, 8.844], [7.361, 10.04, 0.168], [10.334, 14.591, 2.86], [14.384, 5.647, 3.652], [3.94, 2.179, 7.609], [12.638, 12.251, 0.358], [1.458, 13.553, 8.141], [10.418, 14.073, 6.449], [8.682, 7.465, 1.775], [5.853, 6.539, 14.4], [8.685, 13.783, 13.672], [1.513, 1.309, 12.981], [9.7, 11.856, 2.88], [1.345, 8.262, 10.572], [2.413, 3.691, 5.823], [13.552, 2.982, 10.615], [9.971, 10.693, 14.428], [8.754, 8.475, 7.954], [11.238, 14.749, 0.141], [3.92, 6.043, 6.028], [0.831, 13.639, 1.462]]}}, "run_times": ["melt and quench on a learned NEP in LAMMPS, and an anneal on PET-MAD-S 1.6, 6 runs (100 atoms): 1,236 to 1,284 s each on 4 vCPUs (AMD EPYC).", "r²SCAN+rVV10 relaxation in VASP, 6 runs (100 atoms): 1,027 to 3,633 s each on 16 vCPUs (AMD EPYC, Intel Xeon).", "a step, with no result, 4 runs: 103 to 204 s each on 16 vCPUs (AMD EPYC, Intel Xeon).", "r²SCAN+rVV10 elastic constants in VASP, 4 runs (100 atoms): 1,627 to 2,316 s each on 16 vCPUs (AMD EPYC).", "HSE06 levels in VASP, 4 runs (100 atoms): 158 to 346 s each on 16 vCPUs (AMD EPYC, Intel Xeon).", "r²SCAN optical spectrum in VASP, 4 runs (100 atoms): 575 to 1,432 s each on 16 vCPUs (AMD EPYC, Intel Xeon).", "r²SCAN+rVV10 elastic constants in VASP, with no result, 2 runs: 213 to 403 s each on 16 vCPUs (AMD EPYC, Intel Xeon)."]}